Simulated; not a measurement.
{"formula": "BaBi2B4O10", "space_group": "P2_1/c", "property": "point defect", "of": {"defect": "Bi on Ba's site"}, "method": {"name": "r²SCAN supercell at one k-point, searched from several starting structures in PBEsol, relaxed in VASP, given its energies by single points in our DFT code, corrected for its size, and set against HSE06's band edges", "program": "VASP 6.6.1 for the supercells' structures, with our DFT code for their energies, our DFT code for the band edges and the permittivity, and pydefect 0.10.1 for the correction", "known_error": "This sort of defect wasn't checked systematically, but donors' levels deeper than 0.1 eV were 0.4 eV from measured ones on average, and anion vacancies' 0.6 eV; formation energies were 0.5 eV off for Schottky and Frenkel pairs, nearly all in halides, and a like calculation of neutral oxygen vacancies was 0.8 eV off. All those tests but the oxygen vacancies' had VASP's energies for the supercells, and not our DFT code's. The cells weren't relaxed again in our DFT code, which would usually change the energies only slightly. A capture's relaxation and emission peak are more sensitive to that."}, "notes": ["Charges from +3 to +1 were calculated, in a supercell of 136 atoms whose images lie 12.0 Å apart. There, at one mean-value k-point, away from Γ, VASP relaxed ten defect structures with PBEsol, and then, with r²SCAN, the best at each charge that the defect held. A relaxation stops, often at its first step in the second functional, once it is predicted to gain under 4 meV more in the first or 8 meV in the second, and that gain is counted. One that runs out of steps may have up to 50 meV left. The size correction (after Kumagai and Oba) uses a static permittivity of 11.1 to 16.0 by axis.", "Only the nearest neighbours are listed, so longer bonds may be left out. In such a compound of Bi, HSE06's gap may be too wide as well as too narrow, and the levels' depths err with it. The edges' error also passes into the formation energies of charged states, and of those with a shallow or localised carrier.", "The remaining notes are on the crystal's structure and ground state.", "With spin–orbit coupling a gap in r²SCAN is usually too narrow, so it needn't be nearer the real one than the gap without."], "caution": "Some of these results are doubtful; see the notes after them.", "values": {"host_band_gap_eV": 4.7, "stable_charges": [1, 0], "further_charges_may_be_stable": true, "transition_levels": [{"charges": "+1/0", "above_valence_band_eV": 2.79, "below_conduction_band_eV": 1.91, "kind": "electron localised at the defect"}], "formation_energy_with_fermi_level_at_valence_band_top_eV": {"+1": -1.61, "0": 1.18}, "formation_energy_with_fermi_level_in_mid_gap_eV": 0.74, "growth_for_these_energies": {"favours_the_defect": "most", "chemical_potentials_from_elements_at_0_K_eV": {"Bi": 0.0, "Ba": -5.33}, "in_equilibrium_with": ["elemental Bi", "solid Bi₄O₃(BO₃)₂ from the Materials Project", "solid Bi₃B₅O₁₂ from the Materials Project"]}, "opposite_growth": {"chemical_potentials_from_elements_at_0_K_eV": {"Bi": -1.67, "Ba": -5.55}, "in_equilibrium_with": ["O₂ gas at 1000 K and 1 bar", "solid BaB₂O₄ from our own calculations", "solid BaBiO(BO₃) from the Materials Project"], "adds_to_formation_energy_eV": 1.44}, "unpaired_electrons": {"+1": 0, "0": 1}, "capture_of_a_carrier": {"charge_before": 0, "captures": "hole", "zero_phonon_line_eV": 2.79, "relaxation_energy_eV": 1.33, "mean_phonon_energy_meV": 53, "huang_rhys_factor": null, "classical_barrier_to_nonradiative_capture_eV": 0.4, "emission_peak_if_radiative_eV": 1.47, "emission_width_at_300_K_eV": 0.71}}, "structure": {"cell": {"a": 10.173, "b": 6.392, "c": 12.491, "beta": 102.99}, "sites": [["Ba", "4e", 0.1276, 0.0936, 0.3765], ["Bi", "4e", 0.273, 0.6493, 0.6283], ["Bi", "4e", 0.4834, 0.178, 0.6169], ["B", "4e", 0.0063, 0.1094, 0.1048], ["B", "4e", 0.1971, 0.1292, 0.659], ["B", "4e", 0.2166, 0.5842, 0.3276], ["B", "4e", 0.3879, 0.2049, 0.8297], ["O", "4e", 0.0556, 0.5818, 0.6374], ["O", "4e", 0.0889, 0.2353, 0.5766], ["O", "4e", 0.1264, 0.6641, 0.3996], ["O", "4e", 0.1323, 0.0083, 0.73], ["O", "4e", 0.2733, 0.5024, 0.0966], ["O", "4e", 0.2874, 0.7272, 0.7982], ["O", "4e", 0.2889, 0.2124, 0.2257], ["O", "4e", 0.313, 0.0653, 0.8885], ["O", "4e", 0.4385, 0.124, 0.4054], ["O", "4e", 0.4959, 0.0965, 0.7901]], "relaxed_in": "r²SCAN", "starting_structure": "a calculated one from the Materials Project"}, "ground_state": {"method": "r²SCAN", "program": "our DFT code", "energy_above_hull_meV_per_atom": 0, "magnetic_order": "none"}, "notes_on_the_results": {"notes": ["Aligned by the mean electrostatic potential, HSE06's valence-band top lies 0.59 eV below r²SCAN's, and its conduction-band bottom 0.22 eV above r²SCAN's, whose gap is 3.89 eV with the supercell's settings. These values leave out spin–orbit coupling, which narrows the ground state's gap by 0.41 eV. Unless it is said below, a deep level stays put while those edges move, so its depth changes by that edge's shift.", "The formation energies and levels are from single points in our DFT code with r²SCAN, at the same k-point, on the structures that VASP relaxed: the perfect cell's and the defect's at a charge of +1, and also as the trapped electron distorts it. The elements' energies are our DFT code's too, as the chemical potentials are. The structures, the spins, the orbitals that decide which states count and the relaxation that follows a capture are VASP's. So are r²SCAN's own gap and band edges above, and the energy by which the perfect crystal traps a carrier, which therefore compares only roughly with the energies here.", "At the level (+1/0) the electron is localised on a single Bi (one with 6 O neighbours). Its energy is taken from the orbital that it fills, in the distorted cell with that orbital empty, since r²SCAN would spread it out, and moves with the conduction-band bottom from r²SCAN to HSE06. It isn't known whether the defect can turn negative, since no starting structure put a second electron into the first one's distortion.", "At a charge of +1, it has 7 O at 2.30 to 2.83 Å and 2 B at 2.71 to 3.46 Å, where Ba had 12 O at 2.76 to 3.19 Å and 3 B at 3.12 to 3.36 Å (of which 1 B is now 3.69 Å away and 5 O are now 3.32 to 3.56 Å away), and lies 0.6 Å off the site. At a charge of 0 the defect has the localised electron. 70% of its orbital is on one Bi. The Bi's 6 bonds to O, of 2.30 to 2.64 Å, lengthen by between 0.17 and 1.34 Å. The Bi moves 1.19 Å relative to those neighbours.", "At a charge of 0 the defect can capture a hole from the valence-band top, which frees 2.79 eV. The atoms then move, by 16.5 amu^½ Å in mass-weighted distance, and give 1.33 eV to phonons, so the emission peaks at 1.47 eV. Of that relaxation, 0.35 eV is the correction for the cell's size, mostly for the ions' polarisation beyond it. The motion and its forces are only those within the cell. By the forces that set off that motion, the phonons' mean energy is 53 meV, and so the Huang–Rhys factor is 25. That makes the band 0.62 eV wide at half its height in the cold, and 0.71 eV at 300 K. The two states' parabolas cross 0.40 eV up, which is the classical barrier to capture without light. Any error in HSE06's gap passes into these energies. Stiff modes rule the phonons' mean energy, and far softer ones the atoms' motion, so that Huang–Rhys factor can't be trusted. The hole is taken from its band's edge, though by this method it first traps itself in this crystal, by 0.51 eV, which would lower the zero-phonon line by as much. In our tests in GaN, this method's emission peaks were 0.15 to 0.9 eV too low.", "No run was made at a negative charge, since the search stops where PBEsol shows no level of the defect's own for more electrons, so such a state isn't ruled out.", "By this method an electron also traps itself in the perfect crystal, by 0.56 eV, so no more than the rest of its depth binds it to the defect.", "O₂ is taken as no richer than at 1000 K and 1 bar, and all else is at 0 K. With the Fermi level less than 1.61 eV above the valence-band top its energy is below zero, so it would form until it had pushed the Fermi level back.", "The remaining notes are on the crystal's structure and ground state.", "The ground state's band edges weren't searched for again with spin–orbit coupling, so its gap with that may be too wide.", "Without spin–orbit coupling, a wide gap in r²SCAN of an oxide of Bi is typically within about 10% of the measured edge of absorption."]}, "run_times": {"this_property": ["Our DFT code, r²SCAN single point (68 atoms, 18 k-points): 20 s on 16 vCPUs (AMD EPYC).", "Our DFT code, r²SCAN single point, 3 runs (136 atoms, 1 k-point): from 1.7 min to 2.1 min (charged cell) on 4 vCPUs (Intel Xeon), summing to 5.7 min.", "Our DFT code, HSE06 single point with band energies (68 atoms, 12 k-points, bands at 2 k-points): 6.1 min on 32 vCPUs (AMD EPYC).", "Our DFT code, r²SCAN single point with band energies (68 atoms, 30 k-points, bands at 4 k-points): 18 s on 16 vCPUs (AMD EPYC).", "Our DFT code, r²SCAN DFPT Γ-point phonons, permittivity and Born charges with their ground state (68 atoms, 18 k-points, further k-points of its own for the field's response): 7.0 min on 16 vCPUs (AMD EPYC).", "pydefect, finite-size charge corrections, 20 runs: 2 to 8 s each on 4 vCPUs (AMD EPYC), summing to 94 s.", "Our DFT code, r²SCAN single point with band energies (68 atoms, 30 k-points, bands at 12 k-points): 3.0 min on 4 vCPUs (Intel Xeon).", "Its runs, timed or not, include those on the perfect crystal, and any on an element, but not those behind its hull of competing phases."]}}